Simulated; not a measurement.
{"formula": "FeZr4S8", "space_group": "C2/m", "property": "relaxed structure and formation energy", "method": {"name": "r²SCAN", "program": "dft", "known_error": "On magnetic metals in our tests, it missed measured formation enthalpies by 0.08 eV per atom and volumes by 2% on average. Its competing phases and elements may have used any of our builds. Put on one zero, their energies agreed within 0.13 meV per atom in nine of ten, but about one magnetic run in fifty ended in another state."}, "notes": ["A learned potential took the relaxation's first steps, and DFT finished it. No distortion of lower symmetry was looked for, except any that an order of spins or orbitals brings, so the crystal may be unstable against one.", "The hull is built from a list of measured and predicted phases of these elements, in the same method. Most of those were relaxed by a learned potential and then loosely by DFT, which in a few left the potential's cell as it was.", "In our tests the cohesive energies of 22 transition metals missed by 0.4 eV per atom on average, and a compound carries its elements' errors in proportion.", "The states at the Fermi level are averaged over about 0.1 eV.", "A label such as Zr1 counts that element's sites, in the structure's order.", "Through its 6 S, Fe shares faces with 2 Zr, and corners with 12 Zr. Through its 6 S, Zr1 shares edges with 6 Zr, and corners with 4 Fe. Through its 6 S, Zr2 shares a face with 1 Fe, edges with 6 Zr, and corners with 2 Fe.", "Our list of phases has no other structure of this formula, so none was compared.", "Without a U, r²SCAN can turn an insulating sulfide or selenide with moments into a metal, as r²SCAN did GaV₄S₈ in our tests, though most such metals had no gap in HSE06 either.", "r²SCAN can give a metal moments that are too large, or that the real one lacks, and can choose the wrong order.", "r²SCAN puts the magnetic metals Cr, Fe and Co too low in energy beside many of their compounds, so this crystal's energy above the hull may be too high."], "values": {"formation_energy_eV_per_atom": -1.627, "energy_above_hull_meV_per_atom": 27, "cohesive_energy_eV_per_atom": 5.56, "band_gap_eV": 0.0, "states_at_fermi_level_per_eV_per_atom": 0.34, "unenhanced_sommerfeld_coefficient_mJ_per_K2_per_mol_of_atoms": 0.81, "density_g_per_cm3": 4.17, "volume_Å3_per_atom": 20.75, "magnetic_order": "antiferromagnetic", "kind_of_order_is_decided_in_this_method": true, "net_moment_μB_per_formula_unit": 0.0, "dimensions_of_bonding": 3, "is_polar": false, "nearest_neighbours_Å": {"Fe–S": 2.51, "Zr–S": 2.54}, "neighbours": {"Fe": "6 S (4 at 2.51 and 2 at 2.54 Å) and 2 Zr at 3.01 Å [FeS₆ octahedron]", "Zr1": "6 S (2 at 2.55 and 4 at 2.60 Å) [ZrS₆ octahedron]", "Zr2": "6 S (1 at 2.54 and 5 at 2.59 Å) and 1 Fe at 3.01 Å [ZrS₆ octahedron]", "S1": "1 Fe at 2.54 Å and 3 Zr (1 at 2.59 and 2 at 2.60 Å)", "S2": "3 Zr (1 at 2.54 and 2 at 2.55 Å)", "S3": "1 Fe at 2.51 Å and 3 Zr (2 at 2.59 and 1 at 2.60 Å)"}, "shortest_distances_of_other_pairs_Å": {"Zr–Zr": 3.56}, "lowest_mixture_of_other_formulas": [{"formula": "ZrS2", "space_group": "P-3m1", "share_of_atoms": 0.923, "formation_energy_eV_per_atom": -1.793, "structure_is_from": "the Materials Project"}, {"formula": "Fe", "share_of_atoms": 0.077}], "energy_above_that_mixture_meV_per_atom": 27}, "structure": {"cell": {"a": 11.753, "b": 7.29, "c": 8.593, "beta": 132.88}, "sites": [["Fe", "2a", 0, 0, 0], ["Zr", "4h", 0, 0.2556, 0.5], ["Zr", "4i", 0.258, 0, 0.0036], ["S", "4i", 0.0374, 0, 0.3275], ["S", "4i", 0.4537, 0, 0.6634], ["S", "8j", 0.2041, 0.2437, 0.1663]], "relaxed_in": "r²SCAN", "before_relaxation": {"source": "a guess, made by putting other elements into another crystal's structure, and relaxing or resizing it with learned potentials", "space_group": "C2/m", "cell": {"a": 11.804, "b": 7.31, "c": 8.601, "beta": 132.86}, "sites": [["Fe", "2a", 0, 0, 0], ["Zr", "4h", 0, 0.2553, 0.5], ["Zr", "4i", 0.2559, 0, 0.0035], ["S", "4i", 0.0378, 0, 0.3278], ["S", "4i", 0.4566, 0, 0.6648], ["S", "8j", 0.2056, 0.2451, 0.1673]]}}, "notes_on_the_results": {"notes": ["The formation energy is relative to ferromagnetic bcc Fe, ω-Zr (lower in r²SCAN than its usual form) and orthorhombic S₈.", "The relaxed crystal is itself among the listed phases, one built by analogy with a form of FeTi₄S₈."]}, "run_times": {"relaxation_and_ground_state": ["The learned potential PET-OMat, first guess at the structure, which DFT may not use (13 atoms): 13 s on 4 vCPUs (AMD EPYC).", "r²SCAN single point (13 atoms, 32 k-points, spin-polarised): 13 s on 4 vCPUs (AMD EPYC).", "r²SCAN single point, 12 runs: from 8 s (13 atoms, 180 k-points, light settings) to 95 s (26 atoms, 180 k-points, spin-polarised) on 16 vCPUs (AMD EPYC), summing to 6.4 min.", "r²SCAN relaxation, 2 runs (spin-polarised): 29 s (13 atoms, 180 k-points, 6 steps) and 70 s (26 atoms, 80 k-points, 5 steps) on 16 vCPUs (AMD EPYC).", "r²SCAN single point with band energies (26 atoms, 180 k-points, bands at 265 k-points, spin-polarised): 3.5 min on 16 vCPUs (AMD EPYC).", "Together these used 3.1 vCPU-hours."]}}